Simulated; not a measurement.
{"formula": "Mg4AuSn", "space_group": "Pnma", "property": "Bader charges", "method": {"name": "r²SCAN, with Bader's analysis of the density", "program": "our DFT code", "known_error": "In our tests on over 100 crystals, our DFT code's and VASP's mean charges of an element differed by 0.01 e in the median, and by about 0.3 e at most, in perchlorates, where our DFT code's match a calculation with all the electrons."}, "notes": ["A Bader charge is not an oxidation state: in a salt it's usually smaller, and in an alloy it also counts how the atoms share the space.", "Our own script averages the atoms' charges, and gives any maximum of the density on a bond between two like atoms of a non-metal or metalloid to those atoms.", "Electrons between the atoms, as in an electride, count as an atom's unless the density has a maximum there.", "The values leave out spin–orbit coupling."], "structure": {"cell": {"a": 7.834, "b": 3.572, "c": 18.182}, "sites": [["Mg", "4c", 0.018, 0.25, 0.0641], ["Mg", "4c", 0.0657, 0.25, 0.7997], ["Mg", "4c", 0.1176, 0.25, 0.3459], ["Mg", "4c", 0.1249, 0.25, 0.5473], ["Au", "4c", 0.2488, 0.25, 0.9419], ["Sn", "4c", 0.2531, 0.25, 0.1882]], "relaxed_in": "r²SCAN", "starting_structure": "a calculated one from the Alexandria database"}, "values": {"mean_charges_e": {"Mg": 1.49, "Au": -3.51, "Sn": -2.45}, "mean_basin_volumes_Å3": {"Mg": 7.5, "Au": 47.9, "Sn": 49.1}}, "ground_state": {"method": "r²SCAN", "program": "our DFT code", "energy_above_hull_meV_per_atom": 42, "magnetic_order": "none"}, "run_times": {"this_property": ["Our DFT code, r²SCAN single point with Bader charges (24 atoms, 180 k-points): 46 s on 16 vCPUs (Intel Xeon)."]}}